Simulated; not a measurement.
{"formula": "V4SbTe8", "space_group": "F-43m", "property": "plasma frequency and Fermi velocity", "method": {"name": "r²SCAN+rVV10", "program": "The DFT code and BoltzTraP2 26.3.1", "known_error": "In our tests on 28 metals, its plasma frequencies missed the measured ones by 13% in the median and were mostly too high, most of all in the magnets Fe and FeSn, at 1.7 and 2.6 times the measured."}, "notes": ["BoltzTraP2 interpolated the bands from 145 irreducible k-points. The sums over the Fermi surface are at 300 K, without spin–orbit coupling. The plasma frequency is Drude's, unscreened. All electrons are taken to have one mean free path λ, which isn't calculated. Correlations that make electrons heavier are left out.", "These are the figures of the magnetic order that is given, and can change much with that order.", "The remaining notes are on the crystal's structure and ground state.", "r²SCAN+rVV10 can give a metal moments that are too large, or that the real one lacks, and can choose the wrong order."], "structure": {"cell": {"a": 11.331}, "sites": [["V", "16e", 0.3917, 0.3917, 0.3917], ["Sb", "4a", 0, 0, 0], ["Te", "16e", 0.1443, 0.1443, 0.1443], ["Te", "16e", 0.6277, 0.6277, 0.6277]], "relaxed_in": "r²SCAN+rVV10", "starting_structure": "a calculated one from the Alexandria database"}, "values": {"plasma_frequency_eV": 1.88, "rms_fermi_velocity_1e5_m_per_s": 2.74, "resistivity_times_mean_free_path_1e-16_ohm_m2": 62.0, "spin_polarisation_of_current_percent": -38}, "ground_state": {"method": "r²SCAN+rVV10", "program": "dft", "energy_above_hull_meV_per_atom": 83, "magnetic_order": "ferromagnetic"}, "notes_on_the_results": {"notes": ["The mean plasma frequency is 1.05 eV for the majority spin and 1.56 eV for the minority spin, which add in squares. In these sums the two spins have 0.45 and 0.05 states per eV and atom, with root-mean-square velocities of 1.61 and 7.03 × 10⁵ m/s. With one relaxation time, the current's spin polarisation is 38%, in favour of the minority spin."]}, "run_times": {"this_property": ["r²SCAN+rVV10 single point with band energies, 7 runs (13 atoms, 6×6×6 k-mesh, spin-polarised): from 15 s (bands at 16 k-points) to 1.8 min (bands at 320 k-points) on 16 vCPUs (AMD EPYC), summing to 7.0 min.", "BoltzTraP2, band interpolation and Boltzmann transport, 4 runs (13 atoms, 7 bands): from 4 s (16 irreducible k-points) to 5 s (145 irreducible k-points) on 4 vCPUs (AMD EPYC), summing to 19 s.", "Together these used 1.9 vCPU-hours."]}}